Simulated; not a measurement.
{"formula": "BaSi2", "space_group": "Pnma", "property": "point defect", "of": {"defect": "P on Si's site", "site": ["Si", "4c", 0.1981, 0.25, 0.4668]}, "method": {"name": "r²SCAN supercell at one k-point, searched from several starting structures in PBEsol, corrected for its size, and set against HSE06's band edges", "program": "VASP 6.6.1, with our DFT code for the band edges and the permittivity, and pydefect 0.10.1 for the correction", "known_error": "Twenty donors' levels were 0.15 eV from measured ones on average, but the seven deeper than 0.1 eV were 0.4 off and the worst 1.4; formation energies were 0.5 eV off for Schottky and Frenkel pairs, nearly all in halides, and a like calculation of neutral oxygen vacancies was 0.8 eV off."}, "notes": ["Charges from +1 to −1 were calculated, in a supercell of 48 atoms whose images lie 11.3 Å apart. There, at one mean-value k-point, away from Γ, VASP relaxed twelve defect structures with PBEsol, and then, with r²SCAN, the best at each charge that the defect held. A relaxation stops, often at its first step in the second functional, once it is predicted to gain under 4 meV more in the first or 8 meV in the second, and that gain is counted. One that runs out of steps may have up to 50 meV left. The size correction (after Kumagai and Oba) uses a static permittivity of 16.7 to 17.9 by axis. Of three sites it is on the one that is lowest at a charge of +1, by 0.02 and 0.06 eV in PBEsol. Its other charges were started only there, and on another site its levels may differ.", "Only the nearest neighbours are listed, so longer bonds may be left out."], "caution": "Some of these results are doubtful; see the notes after them.", "structure": {"cell": {"a": 9.019, "b": 6.762, "c": 11.604}, "sites": [["Ba", "4c", 0.0142, 0.25, 0.1922], ["Ba", "4c", 0.3418, 0.25, 0.9047], ["Si", "4c", 0.1981, 0.25, 0.4668], ["Si", "4c", 0.4141, 0.25, 0.5897], ["Si", "8d", 0.1948, 0.0733, 0.6446]], "relaxed_in": "r²SCAN", "starting_structure": "a measured one from the Crystallography Open Database"}, "values": {"host_band_gap_eV": 1.28, "stable_charges": [1, 0], "further_charges_may_be_stable": true, "transition_levels": [{"charges": "+1/0", "above_valence_band_eV": null, "below_conduction_band_eV": null}], "formation_energy_with_fermi_level_at_valence_band_top_eV": {"+1": -0.04, "0": null}, "formation_energy_with_fermi_level_in_mid_gap_eV": 0.6, "growth_for_these_energies": {"favours_the_defect": "most", "chemical_potentials_from_elements_at_0_K_eV": {"P": -1.4, "Si": 0.0}, "in_equilibrium_with": ["elemental Si", "solid Ba₂SiP₂ (structure by analogy)"]}}, "ground_state": {"method": "r²SCAN", "program": "our DFT code", "energy_above_hull_meV_per_atom": 0, "magnetic_order": "none"}, "notes_on_the_results": {"notes": ["Aligned by the mean electrostatic potential, HSE06's valence-band top lies 0.19 eV below r²SCAN's, and its conduction-band bottom 0.08 eV above r²SCAN's, whose gap is 1.01 eV with the supercell's settings. Unless it is said below, a deep level stays put while those edges move, so its depth changes by that edge's shift.", "The level (+1/0) isn't settled: at a charge of 0, the search for a trapped electron found only one that has at most a quarter of its orbital on any one atom, and whose depth this method can't give. It isn't known whether the defect can turn negative.", "At a charge of +1, it has 3 Si at 2.30 to 2.35 Å, where Si had 3 Si at 2.38 to 2.42 Å.", "These further numbers aren't settled. A state at a charge of 0 isn't counted, since a carrier might trap itself more deeply. If it is counted, then by r²SCAN's own states, at +1, 0 and −1, (+1/0) lies 0.03 eV below the conduction-band bottom. A carrier in a wide orbital is counted from its band edge there, and moves with it from r²SCAN to HSE06. The energy of an electron in a wide orbital depends on the cell. At its one k-point, the perfect crystal's lowest empty level lies 0.18 eV above the conduction-band bottom. At a charge of 0 the search for a trapped electron found one that is bound by 0.09 eV, but only 11% of it lies on its leading atom. The distortion that traps the electron costs 0.35 eV, so that its light would peak at 0.85 eV.", "These numbers aren't settled, and are only for information. With the Fermi level at the valence-band top, the formation energy came out at 1.22 eV or less at a charge of 0. A bound isn't a run's energy, but that of the next charge with a weakly bound carrier added.", "With the Fermi level at the valence-band top, the formation energy is 2.70 eV at a charge of −1. By these runs that charge is never stable, and in a larger cell the defect may not keep it.", "With the Fermi level less than 0.04 eV above the valence-band top its energy is below zero, so it would form until it had pushed the Fermi level back.", "The remaining notes are on the crystal's structure and ground state.", "The crystal's relaxation moved far from the starting structure.", "At its size, the gap in r²SCAN is typically 20 to 40% too narrow, by our tests, and can be under half the real one."]}, "run_times": {"this_property": ["Our DFT code, r²SCAN single point (24 atoms, 18 k-points): 18 s on 4 vCPUs (AMD EPYC).", "Our DFT code, HSE06 single point with band energies (24 atoms, 18 k-points, bands at 2 k-points): 2.4 min on 32 vCPUs (AMD EPYC).", "Our DFT code, r²SCAN single point with band energies (24 atoms, 32 k-points, bands at 4 k-points): 31 s on 4 vCPUs (AMD EPYC).", "Our DFT code, r²SCAN DFPT Γ-point phonons, permittivity and Born charges with their ground state (24 atoms, 36 k-points, further k-points of its own for the field's response): 2.4 min on 16 vCPUs (AMD EPYC).", "pydefect, finite-size charge corrections, 17 runs: 2 to 3 s each on 4 vCPUs (AMD EPYC), summing to 38 s.", "Its runs, timed or not, include those on the perfect crystal, and any on an element, but not those behind its hull of competing phases."]}}